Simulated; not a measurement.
{"film": "amorphous In–Ga–Zn oxide (In:Ga:Zn = 2:1:2)", "atoms_in_a_cell": {"In": 28, "Ga": 14, "Zn": 28, "O": 91}, "method": "Plane-wave PAW calculations in our DFT code, on periodic amorphous cells of about 72 metal atoms, which a learned potential quenched and r²SCAN relaxed. The other methods are single points there, and the nuclei are at rest. DD-PBE0 has 1/ε∞ of exact exchange, and HISS is a double range-separated hybrid. DD-RSH-CAM has Thomas and Fermi's range here, counting the d shells, which isn't fitted to ε(q) as the published method's is. In the gaps that share is 0.265 and that range 1.28 Å⁻¹, while for ε∞ DD-PBE0's share is 1.11 over r²SCAN's ε∞ of the cell. The structures are from the one k-point (¼, ¼, ¼), and the levels and masses from a 2×2×2 mesh that includes Γ. Permittivities are by perturbation theory, with the field on a shifted 2×2×2 mesh. The middle of the smooth cutoff is at 540 eV, or 510 in the hybrids and 570 in TASK, and the ageing's trials were at 330.", "film's_making": "The film is modelled by 7 cubic, periodic and stoichiometric cells of 161 atoms, with no surface and no hydrogen of their own. A learned potential cooled each from a melt, at 10 K/ps from 1,900 to 700 K, at no pressure. 1 more of this film's cells was dropped for beginning to crystallise. r²SCAN relaxed the cells to zero pressure, though a cube keeps a shear stress of about 1 GPa, and aged them: it put a vacancy (neutral, and +2) or a proton at each O, or a hydride beside each metal atom, relaxed, undid that and relaxed again, and kept any form that was over 0.04 eV lower with no O–O or metal–metal bond. A wider search can still find lower ones. A sputtered or ALD film isn't made so, and its structure may differ.", "definitions": "The gap is from the highest filled level to the lowest empty one. The former is a localised tail state, so it isn't a Tauc gap. An edge's zero is the electrostatic potential within 0.5 Å of the O nuclei, less the free atom's, as a mean. It depends on the PAW datasets, so only changes between films in one method mean anything. Those aren't band offsets, since the zero moves with O's neighbours, as a core level does. The mass is the mean of three at the conduction band's minimum, with no carriers. The ions' part is harmonic and at fixed strain, and one soft mode can raise it greatly, so a film's is its cells' median. A metal atom is bonded to each O within 2.65 Å for In, 2.4 for Ga and 2.5 for Zn. The number of atoms that a state is spread over is the inverse of the sum of their shares' squares. Bragg strength is the mean of the three largest |⟨exp(ik·r)⟩|², and crystal-like atoms are counted by Steinhardt's q₆, each for the more ordered of the cations and the anions. A cell that passed 0.35 or 25% was dropped.", "known_errors": "In one cell of InGaZnO₄, Γ alone gave gaps within 0.05 eV (1.1%) of this mesh's in r²SCAN, TASK, HSE06, PBE0, DD-RSH-CAM and G₀W₀, and finer meshes raised r²SCAN's ε∞ by 0.4%. G₀W₀'s gap there, at Γ, was 21% wider from HSE06 than from r²SCAN. Before any ageing, eight cells of InGaZnO₄ that were three times as large had mean gaps at Γ 11 ± 4% narrower in r²SCAN and 7 ± 2% in HSE06 than eight of this size (with standard errors). So the gap isn't converged in size, probably since a larger cell holds a deeper tail state. In r²SCAN those cells were 1.3 ± 0.8% denser, and their mean bonds 0.1 to 0.2% longer. For ten cells drawn at random across the films, r²SCAN in VASP (at 600 eV, with its own PAW datasets) gave gaps at Γ 1.2 to 2.7% narrower than our DFT code's, and pressures of 0.8 to 1.1 GPa, which our DFT code's stiffnesses turn into 0.8 to 1.2% more volume. With harder datasets, at 750 eV and Γ alone, one of them had −0.6 GPa.", "lab_check": "Against measured films, r²SCAN's densities of InGaZnO₄, In₂O₃ and Ga₂O₃ were 2.3% off and the peaks of six bond lengths 0.9% (root mean squares), within our bars of 5 and 2%. Ten measured gaps, of eight compositions from In:Ga:Zn 1:0:1 to Ga₂O₃, were compared with the nearest of ours. On average HSE06's were 21% too narrow, which misses our bar of 15%, r²SCAN's 56%, TASK's 25% and those of G₀W₀ on r²SCAN 6%, while HISS's were 8% too wide, DD-PBE0's 9% and DD-RSH-CAM's 34%. A measured gap is an extrapolated onset, which leaves out the tail states that set these. HSE06's changes with composition were off by 18% of the measured changes (0.14 eV), within our bar of 50%. With no bar set, for InGaZnO₄ and Ga₂O₃ the root of DD-PBE0's ε∞ was 3 to 5% under the refractive index at 620 to 980 nm, and that ε∞ with the ions' part was 1 and 10% over the static permittivity. The masses and edges weren't checked.", "cell": 3, "structure_in_r²SCAN": {"cube's_side_Å": 12.618, "positions_Å": ["In 10.267 8.751 7.584", "In 12.552 12.418 11.484", "In 0.508 5.557 12.098", "In 1.652 9.372 0.113", "In 0.244 3.382 6.779", "In 10.957 11.168 1.604", "In 10.227 8.979 4.348", "In 2.271 12.595 2.666", "In 12.021 12.045 5.010", "In 7.701 4.045 8.718", "In 5.349 2.216 10.671", "In 3.270 10.674 5.697", "In 9.644 6.240 10.462", "In 0.086 6.415 5.244", "In 6.123 7.096 9.412", "In 5.112 9.698 10.943", "In 10.092 5.086 7.034", "In 11.420 3.409 10.268", "In 9.420 4.922 0.768", "In 0.727 9.410 3.154", "In 0.644 9.278 6.805", "In 1.832 1.708 9.367", "In 4.261 9.370 1.824", "In 4.343 2.556 7.251", "In 3.548 4.621 9.918", "In 2.143 10.674 9.579", "In 7.128 3.225 5.632", "In 10.666 7.972 0.696", "Ga 2.200 7.339 10.374", "Ga 9.705 6.204 3.662", "Ga 7.408 1.014 8.636", "Ga 7.876 9.911 1.657", "Ga 5.437 8.494 4.395", "Ga 7.482 6.766 5.777", "Ga 6.833 7.254 0.333", "Ga 7.821 10.383 4.970", "Ga 9.950 0.193 10.262", "Ga 2.882 4.341 4.821", "Ga 12.224 6.558 8.739", "Ga 7.574 3.318 2.695", "Ga 8.269 0.472 1.486", "Ga 12.239 12.602 7.905", "Zn 5.287 1.589 1.221", "Zn 2.443 6.577 2.341", "Zn 5.342 5.617 3.170", "Zn 12.064 8.994 10.573", "Zn 2.075 0.996 5.918", "Zn 4.458 1.388 4.281", "Zn 4.144 6.679 12.522", "Zn 2.497 5.959 7.487", "Zn 2.788 3.663 1.762", "Zn 12.269 4.832 2.305", "Zn 9.283 9.929 11.088", "Zn 7.132 12.201 11.735", "Zn 5.114 5.704 7.047", "Zn 5.526 9.228 7.173", "Zn 8.462 2.645 11.751", "Zn 3.704 12.271 11.877", "Zn 6.274 12.460 6.184", "Zn 1.903 2.313 12.296", "Zn 10.539 3.302 4.097", "Zn 5.945 11.900 2.981", "Zn 7.484 10.608 9.082", "Zn 9.968 1.798 6.944", "Zn 2.925 7.463 4.979", "Zn 9.522 11.614 7.228", "Zn 12.420 1.557 2.051", "Zn 8.913 0.605 4.223", "Zn 5.808 4.310 0.135", "Zn 4.386 12.283 8.355", "O 11.924 11.042 6.936", "O 2.969 7.910 0.882", "O 6.449 7.075 7.266", "O 10.696 11.327 11.070", "O 8.491 9.775 3.380", "O 6.490 8.753 1.328", "O 1.368 5.134 1.429", "O 4.940 11.234 6.855", "O 0.744 7.678 11.557", "O 3.240 2.617 10.574", "O 5.995 9.212 9.028", "O 11.586 8.260 5.846", "O 4.037 11.469 10.051", "O 5.154 10.192 3.512", "O 2.231 10.364 7.587", "O 4.351 3.161 0.710", "O 2.837 3.904 8.019", "O 10.476 0.406 8.375", "O 0.460 0.467 3.599", "O 7.264 12.085 4.524", "O 6.347 6.832 4.327", "O 9.201 7.129 5.196", "O 3.083 12.514 4.731", "O 3.233 2.606 5.295", "O 11.306 5.355 4.057", "O 12.345 9.306 1.196", "O 8.818 4.909 2.758", "O 7.430 2.478 10.084", "O 7.614 3.681 0.757", "O 3.090 8.894 10.389", "O 5.610 6.019 1.097", "O 0.141 2.729 8.724", "O 1.311 10.237 4.979", "O 7.122 11.580 1.395", "O 9.358 10.044 6.006", "O 11.159 1.411 10.917", "O 6.984 1.546 2.263", "O 0.253 1.069 6.483", "O 4.150 8.759 5.810", "O 9.490 9.863 0.717", "O 9.703 0.041 2.506", "O 12.249 8.506 8.650", "O 11.340 5.905 0.750", "O 2.981 0.973 7.736", "O 6.769 9.103 5.635", "O 11.708 5.650 10.315", "O 0.749 12.444 9.323", "O 9.848 3.951 8.775", "O 4.041 7.701 3.293", "O 10.380 8.218 11.190", "O 0.575 3.537 11.561", "O 1.977 0.497 11.561", "O 7.560 12.006 7.559", "O 3.432 4.891 3.150", "O 8.652 2.571 4.178", "O 0.755 10.402 11.149", "O 10.142 0.249 5.645", "O 8.578 6.763 0.034", "O 4.024 10.444 12.616", "O 1.167 7.407 3.622", "O 8.099 2.212 7.358", "O 8.136 4.994 6.337", "O 10.275 7.664 2.720", "O 12.319 12.532 0.927", "O 8.570 0.836 12.369", "O 2.214 10.494 2.048", "O 1.088 4.441 5.184", "O 5.455 4.315 10.815", "O 1.447 6.338 9.065", "O 9.727 4.132 11.504", "O 5.685 1.627 5.752", "O 4.253 6.308 8.814", "O 3.651 5.700 5.816", "O 12.168 5.478 7.180", "O 1.834 1.916 1.637", "O 9.319 10.009 8.885", "O 6.213 3.916 3.794", "O 5.520 1.253 8.736", "O 2.786 5.872 11.424", "O 1.575 7.380 6.409", "O 10.162 6.816 8.352", "O 5.657 7.604 11.474", "O 8.162 12.554 9.954", "O 4.407 0.476 2.557", "O 7.228 10.345 11.162", "O 10.855 3.272 6.043", "O 11.377 3.107 2.390", "O 11.508 10.491 3.581", "O 5.908 3.967 7.419", "O 5.439 0.642 12.041", "O 7.739 5.878 9.742"], "greatest_shear_stress_from_being_held_cubic_GPa": 1.7}, "network_in_r²SCAN": {"percent_of_atoms_by_their_number_of_bonds": {"In": {"5": 46, "6": 54}, "Ga": {"4": 71, "5": 29}, "Zn": {"4": 68, "5": 29, "6": 4}, "O": {"3": 31, "4": 68, "5": 1}}, "bonds'_quartiles_Å": {"In–O": [2.117, 2.168, 2.226], "Ga–O": [1.837, 1.863, 1.91], "Zn–O": [1.954, 2.001, 2.064]}, "percent_of_linked_polyhedra_that_share": {"a corner": 80, "an edge": 19, "a face": 1}, "radius_of_a_cell's_widest_void_to_the_nuclei_Å": 2.3, "Bragg_strength": 0.18, "percent_of_crystal-like_atoms": 3, "mean_Bader_charges_e": {"In": 1.93, "Ga": 1.93, "Zn": 1.31, "O": -1.29}}, "edge_states_in_HSE06": {"highest_filled": {"atoms_that_it_is_spread_over": 21, "percent_on": {"In": 1, "Ga": 1, "Zn": 16, "O": 82}}, "lowest_empty": {"atoms_that_it_is_spread_over": 142, "percent_on": {"In": 27, "Ga": 6, "Zn": 17, "O": 50}}}, "warnings_on_these_values": ["permittivities: soft_polar_mode"], "values": {"gap, in eV": {"r²SCAN": 1.2, "TASK": 2.12, "HSE06": 2.32, "HISS": 3.23, "DD-PBE0": 3.15, "DD-RSH-CAM": 3.99, "G₀W₀ on r²SCAN": 2.68}, "valence edge against a reference at the O atoms, in eV": {"r²SCAN": -10.18, "TASK": -10.69, "HSE06": -11.02, "HISS": -12.04, "DD-PBE0": -11.54, "DD-RSH-CAM": -12.41}, "conduction edge against a reference at the O atoms, in eV": {"r²SCAN": -8.97, "TASK": -8.57, "HSE06": -8.71, "HISS": -8.8, "DD-PBE0": -8.39, "DD-RSH-CAM": -8.42}, "electron's effective mass, in m₀": {"r²SCAN": 0.212, "TASK": 0.267, "HSE06": 0.24}, "optical permittivity ε∞": {"r²SCAN": 4.3, "DD-PBE0": 3.87}, "ions' part of the static permittivity": {"r²SCAN": 11.4}, "density, in g/cm³": {"r²SCAN": 6.18}, "mean In–O bond, in Å": {"r²SCAN": 2.187}, "mean Ga–O bond, in Å": {"r²SCAN": 1.882}, "mean Zn–O bond, in Å": {"r²SCAN": 2.028}, "mean number of bonds of In": {"r²SCAN": 5.54}, "mean number of bonds of Ga": {"r²SCAN": 4.29}, "mean number of bonds of Zn": {"r²SCAN": 4.36}, "mean number of bonds of O": {"r²SCAN": 3.7}}, "ageing_in_r²SCAN": {"trials": 343, "of_which_lowered_the_cell": 0, "lower_forms_taken": 0, "each_cell's_fall_in_energy_eV": [0.0], "like_trials_afterwards_at_random_sites": 24, "falls_of_over_0.04_eV_in_those": []}, "note_on_the_runs": "A run of the ageing, or of its test, holds dozens to hundreds of relaxations, of which only the longest gives the steps and atoms below. A figure in a warning there is one run's.", "run_times": ["anneals by molecular dynamics, and relaxations with a learned potential, and not DFT, 7 runs (161 atoms): 127 to 1,100 s each on one shared H100.", "r²SCAN relaxation of the atoms and the volume, in our DFT code (161 atoms): 13 s on one H200.", "r²SCAN relaxations that age the cell, in our DFT code (160 atoms): 1,199 s on one H200.", "permittivities by perturbation theory, in r²SCAN and then DD-PBE0, in our DFT code (161 atoms): 164 s on one H200.", "single points in r²SCAN, TASK, HSE06, HISS, DD-PBE0, DD-RSH-CAM, with the search for lower states, in our DFT code (161 atoms): 147 s on one H200.", "G₀W₀ on r²SCAN, in our DFT code (161 atoms): 37 s on one H200.", "effective masses by perturbation theory, in r²SCAN, TASK and HSE06, in our DFT code (161 atoms): 22 s on one H200.", "r²SCAN relaxations that test the cell's ageing, in our DFT code (160 atoms): 119 s on one H200."]}